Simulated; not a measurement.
{"formula": "BaMgGaGe2", "space_group": "I-4m2", "property": "orbital make-up of the electronic states", "method": {"name": "r²SCAN, with Löwdin's projections of the states", "program": "our DFT code", "known_error": "In our tests on 61 crystals, our DFT code and VASP agreed within 0.05 eV on a centre and 1 point on a share nine times in ten, but another choice of orbitals often changes a share by 10 to 60% of itself, and typically moves a centre by 0.1 eV, or by 0.3 for an early metal's d and 0.7 for a metal's p."}, "notes": ["Our DFT code projects the states on free atoms' orbitals, made orthogonal by Löwdin's method, and our own script averages over energy, so counts and shares are approximate.", "A shell's centre is the mean energy of the middle 80% of its filled states, over all its element's atoms, and its marks are the means around their 10% and 90% points. Its count includes its share of the bonds, so a formally empty shell has one too.", "Energies are from the Fermi level, and states are counted down to −17 eV. A shell may have gaps between its marks, so its centre is a mean and needn't be a level. Weight in a distant band can pull a mark far out, and the centre too.", "Densities of states are of both spins, and are converged to about 5%, except beside narrow peaks and in dips. Those at the Fermi level are averaged over about 0.1 eV, so beside a steep edge they take in its tail.", "The rest of the states lies in shells that aren't named, such as most elements' outer s, or in no orbital, as between the atoms. Most metals' empty p shells aren't projected on, so their neighbours' counts and shares take in part of that weight.", "The empty d shell of Ba is projected on for the shares, and not for the counts.", "The d shell of Ba is wide enough to take in part of the neighbours' states, so its weight at the Fermi level can be too high.", "These states are calculated without spin–orbit coupling, which would split Ba 5p."], "structure": {"cell": {"a": 4.444, "c": 12.111}, "sites": [["Ba", "2a", 0, 0, 0], ["Mg", "2c", 0, 0.5, 0.25], ["Ga", "2d", 0, 0.5, 0.75], ["Ge", "4e", 0, 0, 0.3797]], "relaxed_in": "r²SCAN", "starting_structure": "a calculated one from the Alexandria database"}, "values": {"filled_shells": {"Ba 5p": {"electrons_per_atom": 6.0, "centre_eV": -13.7, "lower_mark_eV": -13.9, "upper_mark_eV": -12.9}, "Ga 4s": {"electrons_per_atom": 1.2, "centre_eV": -6.59, "lower_mark_eV": -9.8, "upper_mark_eV": -2.9}, "Ga 4p": {"electrons_per_atom": 2.3, "centre_eV": -3.7, "lower_mark_eV": -9.1, "upper_mark_eV": -0.7}, "Ge 4s": {"electrons_per_atom": 1.6, "centre_eV": -8.11, "lower_mark_eV": -9.9, "upper_mark_eV": -3.0}, "Ge 4p": {"electrons_per_atom": 3.4, "centre_eV": -2.44, "lower_mark_eV": -6.2, "upper_mark_eV": -0.6}}, "states_at_the_fermi_level_per_eV_per_atom": 0.4, "mean_states_per_eV_per_atom_in_ranges_from_the_fermi_level": {"−1.5 to 0 eV": 0.38, "−0.3 to 0 eV": 0.4, "0 to 0.3 eV": 0.33, "0 to 1.5 eV": 0.27}, "shares_at_the_fermi_level_percent": {"Ge 4p": 52, "Ba 5d": 18, "Ga 4p": 12, "Ge 4s": 7, "Ga 4s": 5, "the rest": 6}, "states_at_the_fermi_level_per_eV_per_atom_of_its_element": {"Ba 5d": 0.35, "Ga 4s": 0.099, "Ga 4p": 0.25, "Ge 4s": 0.068, "Ge 4p": 0.52}}, "ground_state": {"method": "r²SCAN", "program": "our DFT code", "energy_above_hull_meV_per_atom": 50, "magnetic_order": "none"}, "notes_on_the_results": {"notes": ["Within 1.5 eV of the Fermi level the density of states, per eV and atom and averaged over about 0.1 eV, is highest (0.59) at −0.40 eV. It stays above half of that from −0.93 to +0.18 eV. Within 1.5 eV of the Fermi level it is lowest (0.16) at +0.45 eV."]}, "run_times": {"this_property": ["Our DFT code, r²SCAN single point with density of states, 2 runs (5 atoms, 9×9×9 k-mesh, 16×16×16 k-mesh for the density of states): 18 to 19 s each on 16 vCPUs (AMD EPYC).", "Of these, the runs added for the analysis of the shells (methods run: r²SCAN) used 4.8 vCPU-minutes.", "Of these, the runs added for the analysis of the Fermi level (methods run: r²SCAN) used 5.1 vCPU-minutes.", "A calculation may also rest on runs that weren't added for it."]}}